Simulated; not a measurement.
{"series": "the step X–H → bare X + H on a nearby anion (X is the site's own atom), at the dangling bonds in a stack of Si₃N₄ on the polar faces of GaN", "what_changes": "the site", "about": "These values are gathered from the members' own records, and the series may have further members that aren't given here. A pair of members is compared in the methods that have both. The methods disagree on it if two put it in opposite orders, each by more than any stated margin, and it's otherwise too close to tell if one is within that margin. Signs are counted likewise. A percentage is null where the mean size is within the margin. Agreement between methods doesn't show that they're right.", "quantities": [{"quantity": "the barrier from the start, in eV", "methods_and_checks": ["Plane-wave PAW DFT, with waves that fade out about a cutoff of 510 eV and end at 561, the one k-point (¼, ¼, ¼) and 0.01 eV of Gaussian smearing. A learned potential proposed each route, and r²SCAN and HSE06 each relaxed its ends and its elastic band, unless a member's note says otherwise. The other hybrids are single points on HSE06's path, and the other functionals on r²SCAN's. Each member has its own lowest route, so the partner atoms can differ, as well as what the series changes. A route has a start and an end. Each is this route's own local minimum, with the reactants or the products side by side, and their lowest form can lie well under it. Against 10 measured activation energies of H₂'s reaction with dangling bonds and of the H's loss, with zero-point terms, HSE06 was 0.35 eV off on average (16% of their size). That missed our marks, but beat predicting no change between like cases. The others' mean misses were: HISS 0.36 eV (17%), r²SCAN 0.39 eV (18%). At the Si and Ge of a channel, its barriers counted from H₂ in the gas were on average 0.33 eV too low (21%), and its energies to free an H atom 0.48 eV too high (18%). Some of the measured barriers count from H₂ dissolved in the oxide, which could move that first error by 0.1 eV (6%) either way. Those are all in Si, SiGe, SiC or SiO₂, and no other material's, passivant's or step's energy was checked."], "members": [{"member": "a dangling bond on Ga, backed by three N, at H159, 0.6 Å into the GaN from interface 1, the Ga face, (0001), of GaN under Si₃N₄", "HSE06": 1.65, "HISS": 1.96, "r²SCAN": 1.57, "RPBE": 1.28}, {"member": "a dangling bond on Ga, backed by three N, at H160, 0.6 Å into the GaN from interface 1, the Ga face, (0001), of GaN under Si₃N₄"}, {"member": "a dangling bond on N, backed by three Ga, at H162, 0.8 Å into the GaN from interface 2, the N face, (000-1), of GaN under Si₃N₄", "HSE06": 0.8, "HISS": 1.0, "r²SCAN": 0.73, "RPBE": 0.54}, {"member": "a dangling bond on N, backed by three Ga, at H174, 0.9 Å into the GaN from interface 2, the N face, (000-1), of GaN under Si₃N₄", "HSE06": 0.49, "HISS": 0.62, "r²SCAN": 0.45, "RPBE": 0.34}, {"member": "a dangling bond on N, backed by two Si and one Ga, at H152, 1.1 Å into the amorphous Si₃N₄ from interface 1, the Ga face, (0001), of GaN under Si₃N₄", "HSE06": 2.35, "HISS": 2.55, "r²SCAN": 2.29, "RPBE": 2.14}, {"member": "a dangling bond on N, backed by two Si and one Ga, at H156, 1.5 Å into the amorphous Si₃N₄ from interface 1, the Ga face, (0001), of GaN under Si₃N₄", "HSE06": 0.41, "HISS": 0.49, "r²SCAN": 0.37, "RPBE": 0.31}, {"member": "a dangling bond on N, backed by two Si, at H172, 3.3 Å into the amorphous Si₃N₄ from interface 2, the N face, (000-1), of GaN under Si₃N₄", "note": "In r²SCAN another route's start, with the reactants placed otherwise, lies 0.31 eV under this one's, so the barrier from there is that much higher.", "HSE06": 1.72, "HISS": 1.84, "r²SCAN": 1.71, "RPBE": 1.63}, {"member": "a dangling bond on N, backed by two Si, at H184, 1.8 Å into the amorphous Si₃N₄ from interface 2, the N face, (000-1), of GaN under Si₃N₄", "HSE06": 1.26, "HISS": 1.49, "r²SCAN": 1.18, "RPBE": 0.99}, {"member": "a dangling bond on Si, backed by three N, at H166, 5.1 Å into the amorphous Si₃N₄ from interface 2, the N face, (000-1), of GaN under Si₃N₄", "note": "In HSE06 the path passes a well of at least 0.42 eV, so it is more than one step, and only one of its tops was climbed.", "HSE06": 2.05, "HISS": 2.32, "r²SCAN": 2.04, "RPBE": 1.84}, {"member": "a dangling bond on Si, backed by three N, at H168, 1.0 Å into the amorphous Si₃N₄ from interface 2, the N face, (000-1), of GaN under Si₃N₄", "note": "In HSE06 and r²SCAN the step between the relaxed ends differs from its name, as Si167–N248 also breaks and N179–Si189 also forms.", "HSE06": 1.93, "HISS": 2.1, "r²SCAN": 1.85, "RPBE": 1.81}]}, {"quantity": "the reverse barrier, in eV", "methods_and_checks": ["Plane-wave PAW DFT, with waves that fade out about a cutoff of 510 eV and end at 561, the one k-point (¼, ¼, ¼) and 0.01 eV of Gaussian smearing. A learned potential proposed each route, and r²SCAN and HSE06 each relaxed its ends and its elastic band, unless a member's note says otherwise. The other hybrids are single points on HSE06's path, and the other functionals on r²SCAN's. Each member has its own lowest route, so the partner atoms can differ, as well as what the series changes. A route has a start and an end. Each is this route's own local minimum, with the reactants or the products side by side, and their lowest form can lie well under it. Against 10 measured activation energies of H₂'s reaction with dangling bonds and of the H's loss, with zero-point terms, HSE06 was 0.35 eV off on average (16% of their size). That missed our marks, but beat predicting no change between like cases. The others' mean misses were: HISS 0.36 eV (17%), r²SCAN 0.39 eV (18%). At the Si and Ge of a channel, its barriers counted from H₂ in the gas were on average 0.33 eV too low (21%), and its energies to free an H atom 0.48 eV too high (18%). Some of the measured barriers count from H₂ dissolved in the oxide, which could move that first error by 0.1 eV (6%) either way. Those are all in Si, SiGe, SiC or SiO₂, and no other material's, passivant's or step's energy was checked."], "members": [{"member": "a dangling bond on Ga, backed by three N, at H159, 0.6 Å into the GaN from interface 1, the Ga face, (0001), of GaN under Si₃N₄", "HSE06": 0.33, "HISS": 0.42, "r²SCAN": 0.28, "RPBE": 0.21}, {"member": "a dangling bond on Ga, backed by three N, at H160, 0.6 Å into the GaN from interface 1, the Ga face, (0001), of GaN under Si₃N₄", "HSE06": 1.35, "HISS": 1.44, "r²SCAN": 1.3, "RPBE": 1.27}, {"member": "a dangling bond on N, backed by three Ga, at H162, 0.8 Å into the GaN from interface 2, the N face, (000-1), of GaN under Si₃N₄", "HSE06": 0.67, "HISS": 0.85, "r²SCAN": 0.62, "RPBE": 0.43}, {"member": "a dangling bond on N, backed by three Ga, at H174, 0.9 Å into the GaN from interface 2, the N face, (000-1), of GaN under Si₃N₄", "HSE06": 0.34, "HISS": 0.46, "r²SCAN": 0.32, "RPBE": 0.22}, {"member": "a dangling bond on N, backed by two Si and one Ga, at H152, 1.1 Å into the amorphous Si₃N₄ from interface 1, the Ga face, (0001), of GaN under Si₃N₄", "HSE06": 2.14, "HISS": 2.3, "r²SCAN": 2.09, "RPBE": 2.01}, {"member": "a dangling bond on N, backed by two Si and one Ga, at H156, 1.5 Å into the amorphous Si₃N₄ from interface 1, the Ga face, (0001), of GaN under Si₃N₄", "HSE06": 0.29, "HISS": 0.38, "r²SCAN": 0.26, "RPBE": 0.19}, {"member": "a dangling bond on N, backed by two Si, at H172, 3.3 Å into the amorphous Si₃N₄ from interface 2, the N face, (000-1), of GaN under Si₃N₄", "note": "In r²SCAN another route's start, with the reactants placed otherwise, lies 0.31 eV under this one's, so the barrier from there is that much higher.", "HSE06": 0.45, "HISS": 0.53, "r²SCAN": 0.44, "RPBE": 0.35}, {"member": "a dangling bond on N, backed by two Si, at H184, 1.8 Å into the amorphous Si₃N₄ from interface 2, the N face, (000-1), of GaN under Si₃N₄", "HSE06": 1.17, "HISS": 1.39, "r²SCAN": 1.1, "RPBE": 0.89}, {"member": "a dangling bond on Si, backed by three N, at H166, 5.1 Å into the amorphous Si₃N₄ from interface 2, the N face, (000-1), of GaN under Si₃N₄", "note": "In HSE06 the path passes a well of at least 0.42 eV, so it is more than one step, and only one of its tops was climbed.", "HSE06": 0.65, "HISS": 0.73, "r²SCAN": 0.59, "RPBE": 0.61}, {"member": "a dangling bond on Si, backed by three N, at H168, 1.0 Å into the amorphous Si₃N₄ from interface 2, the N face, (000-1), of GaN under Si₃N₄", "note": "In HSE06 and r²SCAN the step between the relaxed ends differs from its name, as Si167–N248 also breaks and N179–Si189 also forms.", "HSE06": 0.68, "HISS": 0.78, "r²SCAN": 0.54, "RPBE": 0.47}], "agreement": {"margin": 0.05, "all methods": {"on_each_member's_sign": {"agree": 10, "disagree": 0}, "on_each_pair's_order": {"agree": 38, "disagree": 1, "too_close_to_tell": 6}}, "HISS against HSE06": {"on_each_member's_sign": {"agree": 10, "disagree": 0}, "on_each_pair's_order": {"agree": 38, "disagree": 0, "too_close_to_tell": 7}, "mean_difference": 0.121, "mean_absolute_difference_as_percent_of_the_mean_size": 15.0, "mean_absolute_difference_in_changes_between_members_as_percent_of_their_mean_size": 8.4}, "r²SCAN against HSE06": {"on_each_member's_sign": {"agree": 10, "disagree": 0}, "on_each_pair's_order": {"agree": 39, "disagree": 0, "too_close_to_tell": 6}, "mean_difference": -0.053, "mean_absolute_difference_as_percent_of_the_mean_size": 6.6, "mean_absolute_difference_in_changes_between_members_as_percent_of_their_mean_size": 5.8}, "RPBE against HSE06": {"on_each_member's_sign": {"agree": 10, "disagree": 0}, "on_each_pair's_order": {"agree": 39, "disagree": 0, "too_close_to_tell": 6}, "mean_difference": -0.142, "mean_absolute_difference_as_percent_of_the_mean_size": 17.6, "mean_absolute_difference_in_changes_between_members_as_percent_of_their_mean_size": 13.7}}}, {"quantity": "the reaction energy, in eV", "methods_and_checks": ["Plane-wave PAW DFT, with waves that fade out about a cutoff of 510 eV and end at 561, the one k-point (¼, ¼, ¼) and 0.01 eV of Gaussian smearing. A learned potential proposed each route, and r²SCAN and HSE06 each relaxed its ends and its elastic band, unless a member's note says otherwise. The other hybrids are single points on HSE06's path, and the other functionals on r²SCAN's. Each member has its own lowest route, so the partner atoms can differ, as well as what the series changes. A route has a start and an end. Each is this route's own local minimum, with the reactants or the products side by side, and their lowest form can lie well under it. Against 10 measured activation energies of H₂'s reaction with dangling bonds and of the H's loss, with zero-point terms, HSE06 was 0.35 eV off on average (16% of their size). That missed our marks, but beat predicting no change between like cases. The others' mean misses were: HISS 0.36 eV (17%), r²SCAN 0.39 eV (18%). At the Si and Ge of a channel, its barriers counted from H₂ in the gas were on average 0.33 eV too low (21%), and its energies to free an H atom 0.48 eV too high (18%). Some of the measured barriers count from H₂ dissolved in the oxide, which could move that first error by 0.1 eV (6%) either way. Those are all in Si, SiGe, SiC or SiO₂, and no other material's, passivant's or step's energy was checked."], "members": [{"member": "a dangling bond on Ga, backed by three N, at H159, 0.6 Å into the GaN from interface 1, the Ga face, (0001), of GaN under Si₃N₄", "HSE06": 1.32, "HISS": 1.54, "r²SCAN": 1.29, "RPBE": 1.08}, {"member": "a dangling bond on Ga, backed by three N, at H160, 0.6 Å into the GaN from interface 1, the Ga face, (0001), of GaN under Si₃N₄", "HSE06": 1.27, "HISS": 1.5, "r²SCAN": 1.26, "RPBE": 1.04}, {"member": "a dangling bond on N, backed by three Ga, at H162, 0.8 Å into the GaN from interface 2, the N face, (000-1), of GaN under Si₃N₄", "HSE06": 0.13, "HISS": 0.15, "r²SCAN": 0.11, "RPBE": 0.11}, {"member": "a dangling bond on N, backed by three Ga, at H174, 0.9 Å into the GaN from interface 2, the N face, (000-1), of GaN under Si₃N₄", "HSE06": 0.14, "HISS": 0.16, "r²SCAN": 0.13, "RPBE": 0.13}, {"member": "a dangling bond on N, backed by two Si and one Ga, at H152, 1.1 Å into the amorphous Si₃N₄ from interface 1, the Ga face, (0001), of GaN under Si₃N₄", "HSE06": 0.21, "HISS": 0.25, "r²SCAN": 0.2, "RPBE": 0.13}, {"member": "a dangling bond on N, backed by two Si and one Ga, at H156, 1.5 Å into the amorphous Si₃N₄ from interface 1, the Ga face, (0001), of GaN under Si₃N₄", "HSE06": 0.12, "HISS": 0.12, "r²SCAN": 0.11, "RPBE": 0.13}, {"member": "a dangling bond on N, backed by two Si, at H172, 3.3 Å into the amorphous Si₃N₄ from interface 2, the N face, (000-1), of GaN under Si₃N₄", "note": "In r²SCAN another route's start, with the reactants placed otherwise, lies 0.31 eV under this one's, so the barrier from there is that much higher.", "HSE06": 1.27, "HISS": 1.31, "r²SCAN": 1.27, "RPBE": 1.28}, {"member": "a dangling bond on N, backed by two Si, at H184, 1.8 Å into the amorphous Si₃N₄ from interface 2, the N face, (000-1), of GaN under Si₃N₄", "HSE06": 0.09, "HISS": 0.1, "r²SCAN": 0.08, "RPBE": 0.09}, {"member": "a dangling bond on Si, backed by three N, at H166, 5.1 Å into the amorphous Si₃N₄ from interface 2, the N face, (000-1), of GaN under Si₃N₄", "note": "In HSE06 the path passes a well of at least 0.42 eV, so it is more than one step, and only one of its tops was climbed.", "HSE06": 1.4, "HISS": 1.59, "r²SCAN": 1.45, "RPBE": 1.23}, {"member": "a dangling bond on Si, backed by three N, at H168, 1.0 Å into the amorphous Si₃N₄ from interface 2, the N face, (000-1), of GaN under Si₃N₄", "note": "In HSE06 and r²SCAN the step between the relaxed ends differs from its name, as Si167–N248 also breaks and N179–Si189 also forms.", "HSE06": 1.25, "HISS": 1.32, "r²SCAN": 1.31, "RPBE": 1.34}], "agreement": {"margin": 0.05, "all methods": {"on_each_member's_sign": {"agree": 10, "disagree": 0}, "on_each_pair's_order": {"agree": 26, "disagree": 5, "too_close_to_tell": 14}}, "HISS against HSE06": {"on_each_member's_sign": {"agree": 10, "disagree": 0}, "on_each_pair's_order": {"agree": 33, "disagree": 0, "too_close_to_tell": 12}, "mean_difference": 0.084, "mean_absolute_difference_as_percent_of_the_mean_size": 11.7, "mean_absolute_difference_in_changes_between_members_as_percent_of_their_mean_size": 15.0}, "r²SCAN against HSE06": {"on_each_member's_sign": {"agree": 10, "disagree": 0}, "on_each_pair's_order": {"agree": 33, "disagree": 0, "too_close_to_tell": 12}, "mean_difference": 0.001, "mean_absolute_difference_as_percent_of_the_mean_size": 2.9, "mean_absolute_difference_in_changes_between_members_as_percent_of_their_mean_size": 4.5}, "RPBE against HSE06": {"on_each_member's_sign": {"agree": 10, "disagree": 0}, "on_each_pair's_order": {"agree": 27, "disagree": 2, "too_close_to_tell": 16}, "mean_difference": -0.064, "mean_absolute_difference_as_percent_of_the_mean_size": 11.9, "mean_absolute_difference_in_changes_between_members_as_percent_of_their_mean_size": 19.1}}}, {"quantity": "the top's height over the separated reactants, with the site neutral, any molecule in the gas and any carrier at the band edge of GaN, in eV", "methods_and_checks": ["Plane-wave PAW DFT, with waves that fade out about a cutoff of 510 eV and end at 561, the one k-point (¼, ¼, ¼) and 0.01 eV of Gaussian smearing. A learned potential proposed each route, and r²SCAN and HSE06 each relaxed its ends and its elastic band, unless a member's note says otherwise. The other hybrids are single points on HSE06's path, and the other functionals on r²SCAN's. Each member has its own lowest route, so the partner atoms can differ, as well as what the series changes. A route has a start and an end. Each is this route's own local minimum, with the reactants or the products side by side, and their lowest form can lie well under it. Against 10 measured activation energies of H₂'s reaction with dangling bonds and of the H's loss, with zero-point terms, HSE06 was 0.35 eV off on average (16% of their size). That missed our marks, but beat predicting no change between like cases. The others' mean misses were: HISS 0.36 eV (17%), r²SCAN 0.39 eV (18%). At the Si and Ge of a channel, its barriers counted from H₂ in the gas were on average 0.33 eV too low (21%), and its energies to free an H atom 0.48 eV too high (18%). Some of the measured barriers count from H₂ dissolved in the oxide, which could move that first error by 0.1 eV (6%) either way. Those are all in Si, SiGe, SiC or SiO₂, and no other material's, passivant's or step's energy was checked."], "members": [{"member": "a dangling bond on Ga, backed by three N, at H159, 0.6 Å into the GaN from interface 1, the Ga face, (0001), of GaN under Si₃N₄", "HSE06": 1.65, "HISS": 1.96, "r²SCAN": 1.57, "RPBE": 1.28}, {"member": "a dangling bond on Ga, backed by three N, at H160, 0.6 Å into the GaN from interface 1, the Ga face, (0001), of GaN under Si₃N₄"}, {"member": "a dangling bond on N, backed by three Ga, at H162, 0.8 Å into the GaN from interface 2, the N face, (000-1), of GaN under Si₃N₄", "HSE06": 0.8, "HISS": 1.0, "r²SCAN": 0.73, "RPBE": 0.54}, {"member": "a dangling bond on N, backed by three Ga, at H174, 0.9 Å into the GaN from interface 2, the N face, (000-1), of GaN under Si₃N₄", "HSE06": 0.49, "HISS": 0.62, "r²SCAN": 0.45, "RPBE": 0.34}, {"member": "a dangling bond on N, backed by two Si and one Ga, at H152, 1.1 Å into the amorphous Si₃N₄ from interface 1, the Ga face, (0001), of GaN under Si₃N₄", "HSE06": 2.35, "HISS": 2.55, "r²SCAN": 2.29, "RPBE": 2.14}, {"member": "a dangling bond on N, backed by two Si and one Ga, at H156, 1.5 Å into the amorphous Si₃N₄ from interface 1, the Ga face, (0001), of GaN under Si₃N₄", "HSE06": 0.41, "HISS": 0.49, "r²SCAN": 0.37, "RPBE": 0.32}, {"member": "a dangling bond on N, backed by two Si, at H172, 3.3 Å into the amorphous Si₃N₄ from interface 2, the N face, (000-1), of GaN under Si₃N₄", "note": "In r²SCAN another route's start, with the reactants placed otherwise, lies 0.31 eV under this one's, so the barrier from there is that much higher.", "HSE06": 2.05, "HISS": 2.17, "r²SCAN": 2.01, "RPBE": 1.93}, {"member": "a dangling bond on N, backed by two Si, at H184, 1.8 Å into the amorphous Si₃N₄ from interface 2, the N face, (000-1), of GaN under Si₃N₄", "HSE06": 1.26, "HISS": 1.49, "r²SCAN": 1.18, "RPBE": 0.99}, {"member": "a dangling bond on Si, backed by three N, at H166, 5.1 Å into the amorphous Si₃N₄ from interface 2, the N face, (000-1), of GaN under Si₃N₄", "note": "In HSE06 the path passes a well of at least 0.42 eV, so it is more than one step, and only one of its tops was climbed.", "HSE06": 2.05, "HISS": 2.32, "r²SCAN": 2.04, "RPBE": 1.84}, {"member": "a dangling bond on Si, backed by three N, at H168, 1.0 Å into the amorphous Si₃N₄ from interface 2, the N face, (000-1), of GaN under Si₃N₄", "note": "In HSE06 and r²SCAN the step between the relaxed ends differs from its name, as Si167–N248 also breaks and N179–Si189 also forms.", "HSE06": 1.93, "HISS": 2.1, "r²SCAN": 1.85, "RPBE": 1.81}]}]}